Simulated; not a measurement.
{"property": "capture of carriers at a defect's level", "host": "monoclinic HfO₂", "formula": "HfO2", "space_group": "P2_1/c", "defect": "Mg on a site of Hf next to Y on a site of Hf", "symbol": "Mg_Hf–Y_Hf", "level": "(+1/0)", "series": ["Capture at the levels of Mg_Hf–Y_Hf in monoclinic HfO₂", "Capture at the (+1/0) level of Mg_Hf in monoclinic HfO₂, alone and with a neighbouring defect", "Capture at the (+1/0) level of Y_Hf in monoclinic HfO₂, alone and with a neighbouring defect"], "method": "Every value is calculated by DFT, and not measured, in our plane-wave PAW DFT code. Each is under its method's name: the screened hybrid HSE06; DD-r²SCAN, which is r²SCAN with a share of 1/ε∞ = 0.22 of unscreened exact exchange; the middle-range hybrid HISS; or plain r²SCAN, whose gap is too narrow. The cell has 144 sites, on r²SCAN's lattice, with one mean-value k-point and smooth cutoffs centred on 510 eV (HSE06 and HISS) and 540 eV (DD-r²SCAN and r²SCAN). Each charge's start came from a search of many sites, shapes and spins in r²SCAN and HSE06, on an earlier build. HSE06 relaxed those starts. To find two states that a downhill path joins, one charge's structure is then given the other charge and relaxed. Each method relaxed both states at those spins, and followed each along the line through the minima, with closed shells kept unpolarised. Lower electronic states were searched for at both minima's structures, and not at the other points. The points take a looser SCF tolerance than the default, which moved a test's energy by under 0.2 meV. Where the carrier leaves its orbital on the defect, the difference of the two curves is extended as a straight line. Levels have Kumagai and Oba's correction (Phys. Rev. B 89, 195205), and count from that method's own band edges. The ions beyond the cell are added, as a second vibration that a point charge displaces, to the relaxation energies, Huang–Rhys factors, light, barriers and cross-sections. Cross-sections follow Alkauskas, Yan and Van de Walle (Phys. Rev. B 90, 075202), on each method's anharmonic curves. All take HSE06's electron–phonon coupling with the bands within 26 meV of the edge, uncorrected for the cell's charge, and a point charge's Sommerfeld factor at HSE06's harmonic mean mass. That analysis is by our own code. There is no spin–orbit coupling, dispersion term, vibrational entropy or narrowing of the gap by vibrations.", "lab_check": {"result": "This kind missed most of the marks that were set before it was compared with measurements. Only its levels passed. The figures are HSE06's, mostly for Si, Ge and GaN, and no gate oxide or silicon nitride was checked.", "levels": "Passed in HSE06 and DD-r²SCAN, and missed in the other two. 55 of 57 were found, and missed by 0.13 eV on average (10% of the gap), and by up to 0.67. DD-r²SCAN's missed by 0.13, HISS's by 0.18 and r²SCAN's by 0.28. Differences within a host missed by 0.14 eV, which is 90% of their mean size, though those over 0.2 eV had the right sign in 93% of pairs. The only three in oxides (Ga₂O₃ and ZnO) were all about 0.4 eV too shallow (34 to 71% of their depth). HSE06's gaps of GaN and AlN are 8% too narrow, and the other hybrids' 5 to 16% too wide. Oxides' gaps may be further off.", "relaxation_energies": "Missed. 20 were too large by 0.17 eV on average (53% of the measured mean), as an offset and not a factor, and the other hybrids' were larger still. In GaN about 0.07 eV of that comes from how the measured ones are defined. Changes within a host were good to 28%, and those over 0.1 eV had the right sign in 96% of pairs. Ten phonon energies were 37% too low, largely as they leave out the ions beyond the cell.", "light": "Missed. All 16 energies were too low, by 0.45 eV on average (17%; DD-r²SCAN's missed by 12% and HISS's by 11%) and by up to 1.3 in ZnO, though changes over 0.2 eV within a host all had the right sign. Ten widths in GaN were within 11% on average, but their order was unreliable.", "cross_sections": "Missed badly. 30 of 44 got a value. The 16 that release under three times their relaxation energy were off by a median factor of 10, and by up to 10⁵. The other 14 were off by a median factor of about 6,000, and by up to 10¹⁰ or more, nearly all too low, as were all 7 at attractive centres.", "barriers": "Missed. The cross-sections' own had a value for only 11, which missed by 0.02 eV on average, or as much as their size. Of the 16 classical barriers on the curves, 8 were under 0.1 eV, and the rest were 0.12 to 2.3 eV. So a high barrier or a small cross-section here doesn't show that the real capture is slow."}, "known_error": "A random sample, of 69 levels of 25 defects, was repeated in HSE06 in a cell about twice as large, at one k-point. In gaps over 2 eV the levels moved by 0.3% of the gap on average, the relaxation energies by 1.5% of their mean and the barriers by 5% of theirs. In narrower gaps those were 1.3%, 7% and 27%, the last mostly in a few cases. Cross-sections typically moved under twofold, but at worst by over 10⁵ (in Ge). By the later, fuller set of those repeats, about one in nine distances between the minima, and one in seven Huang–Rhys factors, moved by 10% or more. Searching 26 crossings in all coordinates changed their barriers by about 20% of their mean, and lowered 5 by over 0.1 eV. In a small cell, VASP's HSE06 repeated 172 sums of the two relaxation energies to 0.3% of their mean in the wider gaps, and to 0.5% in the narrower. In one more it ended in another electronic state, and was 55% higher. A barrier that rests on an extended curve is rough. Searching 61 defects again, with three times the random moves, found a lower state at 7 of their 183 stable charges (4%).", "definitions": "Q is the mass-weighted distance along the straight line from the higher charge's minimum (x = 0) to the lower's (x = 1). A charge's relaxation energy is its energy at the other's structure above its own minimum. Its phonon energy is from the cell's curvature along Q about that minimum, and its Huang–Rhys factor counts the phonons in its relaxation. A barrier on the curves is the least classical energy at which the two states meet, with the carrier at its band's edge. Tunnelling or a crossing off the line can make a real activation energy far lower, and a repulsive centre's field adds to it. Marcus's is (released − λ)²/4λ, for the mean relaxation energy λ, where the two are within twofold. A capture is inverted if it releases more than the final charge's relaxation energy. Light's energies are vertical ones, between the level and that band's edge. They're given where they lie in the gap and both charges keep the carrier on the defect, and don't show that it glows. A width is at half height, for a Gaussian. It takes one vibration along the line for all those in the cell, and so is narrower than they would give wherever soft and stiff ones both take part. A cross-section is for direct capture by many phonons alone, into one final structure, and is the coefficient over √(3kT/m), with the density-of-states mass. It leaves out capture through excited or hydrogen-like states, other vibrations, Auger capture and light, so a real one can be far larger. The carrier is taken to be in its band, though many oxides trap holes by themselves. A host's atom between the sites, with an empty site beside it, has sometimes just swung aside by about 1 Å, with its bonds whole. A small v is a vacancy.", "notes_with_values_in_HSE06_unless_they_name_another_method": ["In this host HSE06 traps a hole with no defect, about 0.11 eV from its band's edge. So a defect binds one only by as much as its level is deeper than that.", "Some of these results are doubtful; see the notes after them."], "band_gap_eV": {"HSE06": 5.72, "DD-r²SCAN": 6.58, "HISS": 6.58, "r²SCAN": 4.59}, "level_above_valence_band_eV": {"HSE06": 0.7, "DD-r²SCAN": 1.22, "HISS": 1.3, "r²SCAN": 0.0}, "distance_between_the_minima_u½Å": {"HSE06": 3.08, "DD-r²SCAN": 3.16, "HISS": 3.22, "r²SCAN": 2.44}, "longest_move_of_an_atom_Å": {"HSE06": 0.22, "DD-r²SCAN": 0.23, "HISS": 0.24, "r²SCAN": 0.15}, "part_of_each_relaxation_energy_from_ions_beyond_the_cell_eV": 0.28, "states": [{"charge": 1, "net_spin_μB": 2, "structure_in_HSE06": "One Mg lies 0.41 Å from a 7-fold site of Hf, with 7 O at 1.97 to 2.55 Å. One Y lies on a 7-fold site of Hf, with 7 O at 2.14 to 2.40 Å. Those two atoms are 3.69 Å apart. Of the host's other atoms, these have drawn together: O–O from 2.79 to 1.31 Å. Of the host's other atoms, these have drawn apart: Hf–O from 2.14 to 2.97 Å.", "relaxation_is_a_rough_one_from_an_extended_curve_in": "HSE06, DD-r²SCAN and r²SCAN", "relaxation_energy_eV": {"HSE06": 1.14, "DD-r²SCAN": 1.35, "HISS": 1.5, "r²SCAN": 0.65}, "phonon_energy_meV": {"HSE06": 29, "DD-r²SCAN": 30, "HISS": 31, "r²SCAN": 24}, "Huang_Rhys_factor": {"HSE06": 32.0, "DD-r²SCAN": 39.0, "HISS": 43.0, "r²SCAN": 19.0}}, {"charge": 0, "net_spin_μB": 1, "structure_in_HSE06": "One Mg lies 0.34 Å from a 7-fold site of Hf, with 7 O at 1.97 to 2.52 Å. One Y lies on a 7-fold site of Hf, with 7 O at 2.15 to 2.39 Å. Those two atoms are 3.48 Å apart. Of the host's other atoms, these have drawn together: O–O from 2.79 to 1.31 Å. Of the host's other atoms, these have drawn apart: Hf–O from 2.14 to 2.98 Å.", "relaxation_energy_eV": {"HSE06": 1.24, "DD-r²SCAN": 1.33, "HISS": 1.52, "r²SCAN": 0.76}, "phonon_energy_meV": {"HSE06": 34, "DD-r²SCAN": 34, "HISS": 35, "r²SCAN": 30}, "Huang_Rhys_factor": {"HSE06": 32.0, "DD-r²SCAN": 34.0, "HISS": 38.0, "r²SCAN": 19.0}}], "electron_capture": {"reaction": "Mg_Hf–Y_Hf(+1) + e⁻ → Mg_Hf–Y_Hf(0)", "centre": "attractive", "energy_released_eV": {"HSE06": 5.02, "DD-r²SCAN": 5.36, "HISS": 5.27, "r²SCAN": 4.59}, "barrier_rests_on_an_extended_curve_in": "HSE06, DD-r²SCAN, HISS and r²SCAN", "barrier_on_the_curves_eV": {"HSE06": "over 2.5", "DD-r²SCAN": "over 2.5", "HISS": "over 2.5", "r²SCAN": "over 2.5"}, "Marcus's_barrier_eV": {"HSE06": "over 2.5", "DD-r²SCAN": "over 2.5", "HISS": 2.34, "r²SCAN": "over 2.5"}, "emitted_light_eV": {"HSE06": 3.78, "DD-r²SCAN": 4.03, "HISS": 3.76, "r²SCAN": 3.83}, "its_width_at_0_K_eV": {"HSE06": 0.47, "DD-r²SCAN": 0.46, "HISS": 0.53, "r²SCAN": 0.43}, "doubts_on_the_cross_section": "In HSE06 the capture releases over three times its relaxation energy, where one vibration gives far too little, and other routes usually take over. An attractive centre often captures much faster through its hydrogen-like states.", "direct_multiphonon_cross_section_at_300_K_cm²": {"HSE06": "under 1e-24", "DD-r²SCAN": "under 1e-24", "HISS": "under 1e-24", "r²SCAN": "under 1e-24"}, "in_HSE06": {"coupling_eV_per_u½Å": 0.0093, "coupling_taken_at": "Mg_Hf–Y_Hf(+1)", "Sommerfeld_factor_at_300_K": 10.0}}, "hole_capture": {"reaction": "Mg_Hf–Y_Hf(0) + h⁺ → Mg_Hf–Y_Hf(+1)", "centre": "neutral", "energy_released_eV": {"HSE06": 0.7, "DD-r²SCAN": 1.22, "HISS": 1.3, "r²SCAN": 0.0}, "barrier_rests_on_an_extended_curve_in": "HSE06, DD-r²SCAN and r²SCAN", "barrier_on_the_curves_eV": {"HSE06": 0.06, "DD-r²SCAN": 0.0, "HISS": 0.01}, "Marcus's_barrier_eV": {"HSE06": 0.05, "DD-r²SCAN": 0.0, "HISS": 0.01, "r²SCAN": 0.18}, "absorbed_light_that_frees_the_carrier_eV": {"HSE06": 1.94, "DD-r²SCAN": 2.55, "HISS": 2.82, "r²SCAN": 0.76}, "direct_multiphonon_cross_section_at_300_K_cm²": {"HSE06": 1.7e-15, "DD-r²SCAN": 1e-14, "HISS": 8.6e-15, "r²SCAN": 7.8e-18}, "its_range_among_the_hybrids_in_decades": 0.8, "in_HSE06": {"coupling_eV_per_u½Å": 0.018, "coupling_taken_at": "Mg_Hf–Y_Hf(+1)", "Sommerfeld_factor_at_300_K": 1.0, "coefficient_at_300_K_cm³_per_s": 1.2e-08, "cross_section_cm²": {"150 K": 1.6e-15, "450 K": 1.9e-15}, "its_activation_energy_near_300_K_eV": 0.01}}, "agreement_between_methods": {"the_level_lies": {"in the gap's lower half": "HSE06, DD-r²SCAN and HISS", "outside the gap": "r²SCAN"}, "the_lower_barrier_on_the_curves_is": {"the hole's": "HSE06, DD-r²SCAN, HISS and r²SCAN"}, "the_electron's_capture_is": {"inverted": "HSE06, DD-r²SCAN, HISS and r²SCAN"}, "the_hole's_capture_is": {"not inverted": "HSE06, DD-r²SCAN, HISS and r²SCAN"}, "range_of_λ_among_the_hybrids_as_percent_of_its_mean": 24}, "atoms_in_HSE06": {"orbital_that_takes_the_carrier": "By Löwdin's projections at x = 0.5 and one k-point, which can make like atoms differ, it has 66% on O3 (mostly p) and 6% on O14 (mostly p), and 4% on the half of the atoms that is furthest from the defect.", "bonds_and_near_distances_that_change_most_Å_from_+1_to_0": ["Hf1–O3 2.238 → 1.987", "O15–Hf1 2.138 → 2.328", "O4–Mg1 2.101 → 2.249", "O3–Y1 2.333 → 2.203", "O5–Mg1 2.103 → 2.223", "O3–Mg1 2.093 → 2.006"], "columns": "atom | place at x = 0, in Å from the defect's middle | move to x = 1, in Å | moments at x = 0 and 1, in μB | Bader charges likewise", "nearest_atoms": ["Mg1 | -1.43 0.11 -1.16 | 0.19 -0.11 0.01 | 0.02 0.01 | 1.76 1.76", "Y1 | 1.43 -0.11 1.16 | -0.01 -0.03 -0.08 | 0.02 0.01 | 2.26 2.25", "O1 | -1.83 -1.25 -2.54 | 0.01 -0.02 0.00 | 0.00 0.00 | -1.44 -1.45", "O2 | -2.21 -1.30 0.14 | -0.01 -0.01 0.00 | 0.01 0.00 | -1.44 -1.45", "O3 | 0.44 -0.78 -0.84 | 0.16 0.03 -0.02 | 0.83 0.02 | -0.86 -1.43", "O4 | -2.61 1.40 0.00 | 0.02 -0.01 0.00 | 0.00 0.00 | -1.45 -1.44", "O5 | -2.10 1.36 -2.71 | 0.03 -0.01 0.00 | 0.01 0.01 | -1.45 -1.44", "O6 | 0.14 -1.67 1.83 | -0.01 0.01 0.05 | 0.03 0.00 | -1.37 -1.38", "O7 | 2.12 1.40 2.58 | -0.01 -0.01 -0.02 | 0.00 0.00 | -1.41 -1.41", "O8 | 2.94 -1.30 0.04 | 0.09 0.01 0.04 | 0.01 0.00 | -1.42 -1.41", "O9 | 0.01 1.85 -0.98 | -0.01 0.07 0.02 | 0.42 0.43 | -0.47 -0.45", "O10 | 2.56 -1.23 2.79 | 0.00 -0.01 0.00 | 0.00 0.00 | -1.41 -1.41", "O11 | 2.58 1.47 -0.13 | 0.03 0.02 0.00 | 0.01 0.00 | -1.39 -1.39", "O12 | 0.00 1.62 0.31 | 0.00 0.01 0.01 | 0.42 0.39 | -0.46 -0.48", "Hf1 | 1.86 -2.35 -1.55 | -0.11 0.12 0.04 | 0.01 0.00 | 2.77 2.74", "O13 | 1.07 -1.62 -3.36 | 0.01 -0.04 -0.06 | 0.02 0.00 | -1.35 -1.35", "O14 | 0.08 -3.33 -1.73 | 0.00 -0.07 -0.06 | 0.04 0.00 | -1.34 -1.36", "O15 | 2.90 -3.82 -2.71 | 0.02 -0.02 -0.01 | 0.00 0.00 | -1.40 -1.41"]}, "curves_in_HSE06": {"columns": "x | Q in u½Å | the cell's energy in eV above its own minimum, of Mg_Hf–Y_Hf(+1) | of Mg_Hf–Y_Hf(0). Brackets mark a point that the curve leaves out, as one charge's electrons are changing their state there or before it, and a dash one that wasn't obtained.", "points": ["-1.61 | -4.94 | 2.604 | –", "-1.19 | -3.65 | 1.405 | –", "-0.78 | -2.40 | 0.603 | (2.231)", "-0.38 | -1.17 | 0.143 | 1.523", "0.00 | 0.00 | 0.000 | 0.960", "0.25 | 0.77 | 0.061 | 0.600", "0.50 | 1.54 | 0.237 | 0.288", "0.75 | 2.31 | 0.500 | 0.077", "1.00 | 3.08 | (0.718) | 0.000", "1.34 | 4.13 | (0.893) | 0.165", "1.65 | 5.06 | – | 0.625", "1.94 | 5.98 | – | 1.426", "2.24 | 6.89 | – | 2.630"]}, "host_crystal": {"primitive_cell_Å": ["5.1136 0.0000 -0.0068", "0.0000 5.1816 0.0000", "-0.8647 0.0000 5.2237"], "supercell_matrix": [[-1, 2, -1], [1, 2, 1], [2, -1, -1]], "nearest_image_Å": 12.4, "means_over_directions_in_r²SCAN": {"optical_permittivity": 4.55, "static_permittivity": 17.6, "mean_longitudinal_optical_phonon_meV": 83}, "masses_of_one_band_and_valley_in_HSE06": {"electron": {"density_of_states": 1.6, "harmonic_mean": 1.3}, "hole": {"density_of_states": 3.1, "harmonic_mean": 2.7}}}, "notes_on_the_results": {"notes_with_values_in_HSE06_unless_they_name_another_method": ["The search for starts, in HSE06 or r²SCAN, met a state well under its own lowest Mg_Hf–Y_Hf(+1), at this charge or another, in which the host had rearranged further or another defect had formed. That state wasn't taken as a start.", "In HSE06 the carrier moves to other atoms on the way to the conduction band, and the curves follow it. Its first orbital might give a lower barrier.", "In r²SCAN the level lies outside the gap, so one of the two charges would give up its carrier to a band."]}, "run_times": ["HSE06 relaxation and search for lower electronic states in our DFT code, 3 runs (144 atoms): 44 to 53 s each on one H100.", "HSE06 in our DFT code: both charges' relaxations, the points of both curves, and the searches for lower electronic states (144 atoms): 361 s on one H100.", "HSE06 relaxation of the perfect supercell, and band edges in the primitive cell, in our DFT code (144 atoms): 19 s on one H200.", "HSE06 electron–phonon couplings with the band edges in our DFT code (144 atoms): 137 s on one H100.", "DD-r²SCAN in our DFT code: both charges' relaxations, the points of both curves, and the searches for lower electronic states (144 atoms): 427 s on one H100.", "DD-r²SCAN relaxation of the perfect supercell, and band edges in the primitive cell, in our DFT code (144 atoms): 17 s on one H200.", "HISS in our DFT code: both charges' relaxations, the points of both curves, and the searches for lower electronic states (144 atoms): 405 s on one H100.", "HISS relaxation of the perfect supercell, and band edges in the primitive cell, in our DFT code (144 atoms): 49 s on one H200.", "r²SCAN in our DFT code: both charges' relaxations, the points of both curves, and the searches for lower electronic states (144 atoms): 1,710 s on 32 vCPUs (Intel Xeon 6975P-C).", "r²SCAN relaxation of the perfect supercell, and band edges in the primitive cell, in our DFT code (144 atoms): 20 s on 32 vCPUs (AMD EPYC)."]}